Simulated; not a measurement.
{"formula": "Dy3FeGaS7", "space_group": "P6_3", "property": "Bader charges", "method": {"name": "r²SCAN, with Bader's analysis of the density", "program": "our DFT code", "known_error": "In our tests on ten compounds of lanthanides with 4f in the core, our DFT code's charge on the lanthanide was 0.03 to 0.08 e higher than VASP's, and no other element's differed by more."}, "notes": ["Sites are numbered by element in the order of the structure's list, and are given only where an element's atoms differ by 0.05 e or more.", "A Bader charge is not an oxidation state: in a salt it's usually smaller, and in an alloy it also counts how the atoms share the space.", "Our own script averages the atoms' charges, and gives any maximum of the density on a bond between two like atoms of a non-metal or metalloid to those atoms.", "The remaining notes are on the crystal's structure and ground state.", "Dy is calculated as trivalent, with its 4f electrons held in the core, so their moment and levels are left out. Its PAW file is pslibrary's, regenerated with an added f projector that was set by agreement with VASP.", "r²SCAN can choose the wrong magnetic order, or give one to a crystal that really has none."], "caution": "The crystal's structure or ground state is in some doubt; see the notes after the results.", "values": {"mean_charges_e": {"Dy": 1.99, "Fe": 1.07, "Ga": 1.32, "S": -1.19}, "charges_of_unlike_sites_e": {"S1": -1.16, "S2": -1.15, "S3": -1.25}, "mean_basin_volumes_Å3": {"Dy": 15.6, "Fe": 10.5, "Ga": 11.4, "S": 25.2}}, "structure": {"cell": {"a": 9.6, "c": 6.138}, "sites": [["Dy", "6c", 0.1547, 0.3774, 0], ["Fe", "2a", 0, 0, 0.1722], ["Ga", "2b", "1/3", "2/3", 0.5747], ["S", "2b", "1/3", "2/3", 0.2091], ["S", "6c", 0.0887, 0.5684, 0.7328], ["S", "6c", 0.1031, 0.2383, 0.4124]], "relaxed_in": "r²SCAN", "starting_structure": "a measured one from the Crystallography Open Database"}, "ground_state": {"method": "r²SCAN", "program": "our DFT code", "energy_above_hull_meV_per_atom": 15, "magnetic_order_without_4f_moments": "antiferromagnetic", "kind_of_order_is_decided_in_this_method": false}, "notes_on_the_results": {"notes": ["The remaining notes are on the crystal's structure and ground state.", "The magnetic order is undecided, since the states that were compared may fill their orbitals differently.", "A distortion to a lower symmetry strains the crystal by up to 0.5% and shifts atoms by up to 0.04 Å, which is averaged out in the structure that is given.", "Without a U, the gap in r²SCAN of a compound with moments on an open d shell can be several times too narrow."]}, "run_times": {"this_property": ["Our DFT code, r²SCAN single point with Bader charges (24 atoms, 80 k-points, spin-polarised): 1.9 min on 16 vCPUs (AMD EPYC)."]}}